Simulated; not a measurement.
{"formula": "Si3N4", "space_group": "P31c", "property": "thermal expansion", "method": {"name": "the quasi-harmonic approximation to first order (Grüneisen's relation), by finite displacements in r²SCAN", "program": "The DFT code for the forces and stresses, with our own scripts for the phonons and their sums", "known_error": "In our test of r²SCAN on 31 insulators without moments, mostly simple and all bonded in three dimensions, the mean coefficient near 300 K was typically 9% from the measured one, and nine in ten were within 20%, while the seven whose axes were compared, all uniaxial, were typically 1 × 10⁻⁶/K off along an axis and 4 at worst, which a crystal that expands more may exceed."}, "notes": ["The phonons are frozen waves at 2 special wavevectors, in supercells of up to 56 atoms, with the crystal pulled and pushed by up to 0.8%.", "The modes and the stiffness are kept as at 0 K, so above 300 K a real crystal's coefficient usually rises further than these do.", "The full quasi-harmonic approximation, which lets the crystal soften as it swells, tends to overshoot in insulators. Here it takes each frequency as a straight line in the strain, which raised its value by 1 to 8% in our test on seven cubic crystals.", "Left out are defects, melting and other changes of phase, and any anharmonicity beyond the modes' shift with strain.", "A mean coefficient is over the directions, and at one temperature unless a range is named. The bulk moduli are Reuss's bound. Those at 0 and 300 K are the static lattice's at those temperatures' volumes, so they have only the softening that comes from swelling. The modes are grouped by frequency, and their Grüneisen parameters are weighted by heat capacity. Those, the thermal pressures and any compliances are at the volume of 0 K with zero-point motion, and the mean coefficient is the thermal pressure over three times the modulus there.", "The remaining notes are on the crystal's structure and ground state.", "The gap in r²SCAN is typically 20 to 30% too narrow, by our tests."], "values": {"mean_linear_expansion_at_300_K_1e-6_per_K": 1.2, "expansion_by_axis_at_300_K_1e-6_per_K": {"a": 1.2, "b": 1.2, "c": 1.2}, "thermal_pressure_by_axis_at_300_K_MPa_per_K": {"a": 0.82, "b": 0.82, "c": 0.87}, "compliances_at_0_K_per_TPa": {"S11 + S12": 1.97, "S13": -0.53, "S33": 2.41}, "mean_linear_expansion_by_temperature_1e-6_per_K": {"100 K": 0.0, "200 K": 0.4, "300 K": 1.2, "400 K": 1.9, "500 K": 2.4, "700 K": 3.0, "1000 K": 3.4, "1300 K": 3.6}, "mean_linear_expansion_from_300_to_1000_K_1e-6_per_K": 2.7, "fully_quasi_harmonic_expansion_at_300_K_1e-6_per_K": 1.2, "mean_gruneisen_parameter_at_300_K": 0.4, "mean_frequency_by_third_of_the_modes_cm-1": {"lowest": 309, "middle": 610, "highest": 945}, "gruneisen_parameter_by_third_of_the_modes": {"lowest": 0.0, "middle": 0.7, "highest": 1.3}, "part_of_mean_expansion_by_third_of_the_modes_1e-6_per_K": {"lowest": 0.0, "middle": 0.7, "highest": 0.6}, "thermal_pressure_at_300_K_MPa_per_K": 0.84, "zero_point_swelling_percent_of_volume": 0.7, "volume_at_300_K_Å3_per_atom": 10.52, "density_at_300_K_g_per_cm3": 3.16, "static_bulk_modulus_GPa": 240, "bulk_modulus_at_0_K_GPa": 235, "bulk_modulus_at_300_K_GPa": 235, "heat_capacity_at_constant_pressure_at_300_K_J_per_K_mol_atoms": 13.1, "specific_heat_at_300_K_J_per_g_K": 0.655}, "measured": ["The measured bulk modulus is 228.5 GPa, at 295 K, by x-ray diffraction under pressure (Kruger et al., Physical Review B, 1997).", "The measured mean linear thermal expansion is 2.92 × 10⁻⁶/K, from 293 to 1,273 K, by x-ray diffraction, on a powder (Niihara et al., Journal of the Ceramic Society of Japan, 1986).", "Measured on Si3N4 (β, P63/m): Grüneisen parameter 0.63 (high temperature).", "Measured on Si3N4 (phase not stated): Grüneisen parameter 0.6.", "Measured: bulk modulus 248 GPa (α, polycrystal).", "Measured: bulk modulus 228.5 GPa (α).", "Measured: density 3.2 g/cm³ (α, 300 K).", "Measured: density 3.186 g/cm³ (α, theoretical (X-ray) density).", "Measured: heat capacity 100 J/(mol K) (α).", "Measured: heat capacity 98 J/(mol K) (α).", "Measured: heat capacity 14 J/(K·mol of atoms) (α).", "Measured: linear thermal expansion coefficient 3 10⁻⁶/K (α, hexagonal, ceramic).", "Measured: linear thermal expansion coefficient 3.61 10⁻⁶/K (α, in the basal plane, 273 to 1273 K).", "Measured: linear thermal expansion coefficient 3.14 10⁻⁶/K (α, along c, 273 to 773 K).", "Measured: linear thermal expansion coefficient 2.7 10⁻⁶/K (α, 273 to 1673 K).", "Measured: linear thermal expansion coefficient 3.12 10⁻⁶/K (along c, 293 to 1273 K, high-temperature X-ray powder diffraction).", "Measured: volume 10.49 Å³/atom (diffraction)."], "structure": {"cell": {"a": 7.752, "c": 5.619}, "sites": [["Si", "6c", 0.082, 0.5125, 0], ["Si", "6c", 0.0863, 0.8328, 0.2922], ["N", "2a", 0, 0, 0.2928], ["N", "2b", "1/3", "2/3", 0.9445], ["N", "6c", 0.0034, 0.6852, 0.0386], ["N", "6c", 0.0455, 0.3902, 0.2727]], "relaxed_in": "r²SCAN", "starting_structure": "a calculated one from the Materials Project"}, "ground_state": {"method": "r²SCAN", "program": "dft", "energy_above_hull_meV_per_atom": 0, "magnetic_order": "none"}, "notes_on_the_results": {"notes": ["As a check, a set that samples the zone more coarsely (one special wavevector, in a supercell of 56 atoms) gives a mean coefficient of 1.2 × 10⁻⁶/K and a mean Grüneisen parameter of 0.42. Along an axis the two sets' coefficients differ by up to 0.2 × 10⁻⁶/K. Both sets were chosen by the learned potentials PET-OMAD and PET-MAD, which give 1.3 and 1.7 × 10⁻⁶/K for the mean coefficient, on structures that the potentials relaxed and DFT didn't.", "In the coarser set of wavevectors, the Grüneisen parameters of the groups of modes differ by up to 0.03, and their mean frequencies by up to 3%.", "Modes with a negative Grüneisen parameter cancel 11% of what the rest adds to the mean coefficient. In the coarser set that share is 14%.", "In DFT the crystal passes our test of stability at the wavevectors that give these numbers, near the volume that zero-point motion gives it. It is stable throughout the zone in the learned potentials PET-OMAD, PET-MAD and PET-OMat, on structures that the potentials relaxed and DFT didn't.", "A separate calculation of its harmonic spectrum, by frozen waves, found no imaginary mode at its own wavevectors."]}, "run_times": {"this_property": ["The learned potential PET-OMAD, relaxation, and quasi-harmonic phonons in supercells (28-atom unit cell): 7.7 min on 4 vCPUs (AMD EPYC).", "The learned potential PET-MAD, relaxation, and quasi-harmonic phonons in supercells (28-atom unit cell): 8.5 min on 4 vCPUs (AMD EPYC).", "The learned potential PET-OMat, relaxation, and quasi-harmonic phonons in supercells (28-atom unit cell): 5.1 min on 4 vCPUs (Intel Xeon).", "r²SCAN single point, 36 runs (28 atoms, 96 k-points): 18 to 35 s each on 4 vCPUs, summing to 16 min.", "r²SCAN single point, 392 runs (56 atoms): from 11 s (16 k-points) to 39 s (18 k-points) on 16 vCPUs, summing to 2.2 h.", "Together these used 38 vCPU-hours."]}}